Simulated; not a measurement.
{"formula": "Pr6Fe13Tl", "space_group": "I4/mcm", "property": "relaxed structure and formation energy", "method": {"name": "r²SCAN", "program": "our DFT code", "known_error": "On magnetic metals in our tests, it missed measured formation enthalpies by 0.08 eV per atom and volumes by 2% on average. Its competing phases and elements may have used any of our builds. Put on one zero, their energies agreed within 0.13 meV per atom in nine of ten, but about one magnetic run in fifty ended in another state."}, "notes": ["A learned potential took the relaxation's first steps, and DFT finished it. No distortion of lower symmetry was looked for, except any that an order of spins or orbitals brings, so the crystal may be unstable against one.", "The values with spin–orbit coupling rest on a further run, with no atom moved and the spins started along c. All the others leave it out. The coupling's change in the states at the Fermi level is from a coarse mesh of k-points, which in our tests left it up to 0.06 per eV per atom off.", "The hull is built from a list of measured and predicted phases of these elements, in the same method. Most of those were relaxed by a learned potential and then loosely by DFT, which in a few left the potential's cell as it was.", "The states at the Fermi level are averaged over about 0.1 eV.", "A label such as Pr1 counts that element's sites, in the structure's order.", "Our list of phases has no other structure of this formula, so none was compared.", "Pr is calculated as trivalent, with its 4f electrons held in the core, so their moment and levels are left out. Its PAW file is pslibrary's, regenerated with an added f projector that was set by agreement with VASP.", "Holding 4f in the core leaves false steps in formation energy from one lanthanide to the next. The energy above the hull mostly cancels these steps. r²SCAN puts the magnetic metals Cr, Fe and Co too low in energy beside many of their compounds, so one that has been made can seem unstable, most of all where that element is among its competing phases. In our tests, the formation energies of CoSb, Co₂P, Zr₂Co, HfCo₂, FeGe, FeSi and Cr₃Si lay about 0.1 to 0.2 eV per atom above measured ones, but those of Pt's alloys with Cr or Fe (CrPt₃, FePt, FePt₃ and Fe₃Pt) lay about as far below. A frozen 4f shell overstates the lanthanides' contraction.", "Its values with spin–orbit coupling are our DFT code's without it, plus the changes that VASP finds in r²SCAN, since our DFT code can't add it with our PAW files that hold 4f electrons in the core.", "r²SCAN can give a metal moments that are too large, or that the real one lacks, and can choose the wrong order."], "caution": "Some of these results are doubtful; see the notes after them.", "structure": {"cell": {"a": 8.13, "c": 24.016}, "sites": [["Pr", "8f", 0, 0, 0.1061], ["Pr", "16l", 0.1614, 0.6614, 0.1861], ["Fe", "4d", 0, 0.5, 0], ["Fe", "16k", 0.067, 0.2086, 0], ["Fe", "16l", 0.112, 0.612, 0.4096], ["Fe", "16l", 0.1784, 0.6784, 0.0569], ["Tl", "4a", 0, 0, 0.25]], "relaxed_in": "r²SCAN", "before_relaxation": {"source": "a calculated one from the Materials Project", "space_group": "I4/mcm", "cell": {"a": 8.069, "c": 23.742}, "sites": [["Pr", "8f", 0, 0, 0.1038], ["Pr", "16l", 0.1646, 0.6646, 0.1834], ["Fe", "4d", 0, 0.5, 0], ["Fe", "16k", 0.067, 0.2096, 0], ["Fe", "16l", 0.1129, 0.6129, 0.4076], ["Fe", "16l", 0.178, 0.678, 0.0577], ["Tl", "4a", 0, 0, 0.25]]}}, "values": {"formation_energy_eV_per_atom": -0.033, "energy_above_hull_meV_per_atom": 27, "band_gap_eV": 0.0, "states_at_fermi_level_per_eV_per_atom": 0.76, "unenhanced_sommerfeld_coefficient_mJ_per_K2_per_mol_of_atoms": 1.78, "density_g_per_cm3": 7.43, "volume_Å3_per_atom": 19.84, "magnetic_order_without_4f_moments": "ferromagnetic", "kind_of_order_is_decided_in_this_method": false, "net_moment_without_4f_moments_μB_per_formula_unit": 29.86, "formation_energy_with_spin_orbit_eV_per_atom": -0.036, "band_gap_with_spin_orbit_eV": 0.0, "states_at_fermi_level_with_spin_orbit_per_eV_per_atom": 0.81, "dimensions_of_bonding": 3, "is_polar": false, "nearest_neighbours_Å": {"Fe–Fe": 2.43, "Pr–Fe": 3.11, "Pr–Tl": 3.41}, "neighbours": {"Pr1": "12 Fe (4 at 3.11, 4 at 3.22 and 4 at 3.30 Å), 1 Tl at 3.46 Å and 4 Pr at 3.60 Å", "Pr2": "4 Fe (1 at 3.11, 2 at 3.22 and 1 at 3.47 Å), 2 Tl at 3.41 Å and 6 Pr at 3.60 to 4.04 Å", "Fe1": "12 Fe (4 at 2.43, 4 at 2.46 and 4 at 2.52 Å) [icosahedron]", "Fe2": "10 Fe at 2.43 to 2.64 Å and 2 Pr at 3.11 Å", "Fe3": "7 Fe at 2.52 to 2.64 Å and 5 Pr (2 at 3.22, 2 at 3.30 and 1 at 3.47 Å) [icosahedron]", "Fe4": "9 Fe at 2.46 to 2.73 Å and 3 Pr (1 at 3.11 and 2 at 3.22 Å) [icosahedron]", "Tl": "10 Pr (8 at 3.41 and 2 at 3.46 Å)"}, "lowest_mixture_of_other_formulas": [{"formula": "Fe", "share_of_atoms": 0.65}, {"formula": "Pr", "share_of_atoms": 0.225}, {"formula": "Pr3Tl2", "space_group": "I4/mcm", "share_of_atoms": 0.125, "formation_energy_eV_per_atom": -0.477, "structure_is_by_analogy": true}], "energy_above_that_mixture_meV_per_atom": 27}, "notes_on_the_results": {"notes": ["Another state ties with parallel spins, which are shown by convention.", "The formation energy is relative to double hcp Pr, ferromagnetic bcc Fe and hcp Tl.", "The relaxed crystal is itself among the listed phases, one from the Materials Project, and the Materials Project or the COD lists a sample in its space group.", "The magnetic order is undecided, since the lowest states are too close to rank with confidence."]}, "run_times": {"relaxation_and_ground_state": ["The learned potential PET-OMat, first guess at the structure, which DFT may not use (40 atoms): 11 s on 4 vCPUs (AMD EPYC).", "Our DFT code, r²SCAN single point, 3 runs (spin-polarised): from 1.9 min (40 atoms, 16 k-points) to 13 min (80 atoms, 18 k-points, light settings) on 16 vCPUs (Intel Xeon), summing to 17 min.", "Our DFT code, r²SCAN relaxation, 3 runs (spin-polarised): from 53 s (40 atoms, 75 k-points, 6 steps) to 5.2 min (80 atoms, 64 k-points, 4 steps) on 16 vCPUs, summing to 11 min.", "Our DFT code, r²SCAN single point (40 atoms, 36 k-points, light settings): 36 s on 4 vCPUs (Intel Xeon).", "Our DFT code, r²SCAN single point, 33 runs (spin-polarised): from 20 s (40 atoms, 36 k-points, light settings) to 3.5 min (80 atoms, 64 k-points) on 16 vCPUs, summing to 44 min.", "Our DFT code, r²SCAN single point with band energies (40 atoms, 128 k-points, bands at 34 k-points, spin-polarised): 2.7 min on 16 vCPUs (Intel Xeon)."]}}